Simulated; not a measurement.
{"formula": "MnPd2", "space_group": "Pnma", "property": "vacancy", "of": {"defect": "Pd vacancy", "site": ["Pd", "4c", 0.0956, 0.25, 0.7617], "charge": 0}, "method": {"name": "r²SCAN supercell, relaxed in a fixed cell", "program": "dft", "known_error": "In 25 pure metals the vacancy's energy was 0.3 eV from the measured one on average and up to 1.1 eV off; no alloy or metallic compound was checked, and of magnetic compounds only two oxides, whose O vacancies were 0.3 and 0.9 eV too high."}, "notes": ["It is in an antiferromagnetic supercell of 48 atoms that repeats every 9.7 Å.", "In the compound the chemical potential of Pd is at most its element's, and wherever it is lower, the vacancy costs less by as much.", "An element's sites are numbered in the order in which the structure lists them.", "The remaining notes are on the crystal's structure and ground state.", "r²SCAN can give a metal moments that are too large, or that the real one lacks, and can choose the wrong order.", "r²SCAN's large moments on Mn made several metals' volumes over 5% too large in our tests."], "structure": {"cell": {"a": 5.465, "b": 4.004, "c": 8.144}, "sites": [["Mn", "4c", 0.1465, 0.25, 0.0932], ["Pd", "4c", 0.0956, 0.25, 0.7617], ["Pd", "4c", 0.1428, 0.25, 0.4237]], "relaxed_in": "r²SCAN", "starting_structure": "a calculated one from the Materials Project"}, "values": {"formation_energy_with_its_atom_put_in_its_element_eV": 1.63, "the_same_with_no_atom_moved_eV": 1.7, "element_as": "fcc Pd (space group Fm-3m, ferromagnetic in r²SCAN, unlike the real metal; the moments lower it by about 10 meV per atom)", "change_of_net_moment_muB": 0.2}, "ground_state": {"method": "r²SCAN", "program": "dft", "energy_above_hull_meV_per_atom": 0, "magnetic_order": "antiferromagnetic"}, "notes_on_the_results": {"notes": ["Of the sites that DFT relaxed, the cheapest is Pd1.", "Relaxing moves the nearest atoms: 5 Mn by 0.03 Å inwards on average; 7 Pd by 0.04 Å inwards on average.", "A learned potential (PET-OMat) gave DFT its first guesses, and found no other low minimum by pushing the atoms around this vacancy. Also relaxed: Pd2, 0.03 eV higher (its largest move is Mn's 0.09 Å)."]}, "run_times": {"this_property": ["The learned potential PET-OMat, relaxations of a supercell with a vacancy (47 atoms, 2 defect positions): 16 s on 16 vCPUs (Intel Xeon).", "r²SCAN relaxation in a fixed cell, 3 runs (3×3×3 k-mesh, spin-polarised, 4 steps): from 84 s (47 atoms) to 98 s (48 atoms) on 16 vCPUs (AMD EPYC), summing to 4.6 min.", "r²SCAN single point, 5 runs (spin-polarised): from 37 s (12 atoms, 864 k-points) to 6.5 min (47 atoms, 6×6×6 k-mesh) on 16 vCPUs (AMD EPYC), summing to 15 min.", "r²SCAN single point (12 atoms, 108 k-points, spin-polarised): 37 s on 4 vCPUs (AMD EPYC).", "Together these used 5.4 vCPU-hours.", "Its runs, timed or not, include those on the perfect crystal, but not any shared ones behind its element's energy."]}}